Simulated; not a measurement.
{"step": "N2H4* → NH2NH* + H*", "covered_by": "NH*, 14 in the cell, or 12.6 a nm²", "face": "Mo(321)", "about": "Part of a network of reactions for the thermal atomic layer deposition of Mo on itself. The slab was cut from the crystal at rev-vdW-DF2's lattice (a = 3.149 Å), and is 8.2 Å thick, with its lowest 45% of atoms held. It has narrow (110) terraces, between close-packed steps. In rev-vdW-DF2's tests of this slab with Cl, CO and an adatom, a finer k-mesh than the energies' moved an energy of adsorption by up to 0.02 eV (0.9%), a wider cell (where the site was the same) by 0.010 eV (0.5%), and more held layers by 0.007 eV (0.4%), where the percentages are of those energies' mean size.", "method": "Plane-wave PAW DFT in our DFT code. rev-vdW-DF2 made the structures and vibrations, from starts that learned potentials proposed, and r²SCAN+rVV10, optB88-vdW and RPBE are single points on those structures. optB88-vdW is close kin to rev-vdW-DF2, so their agreement shows little. RPBE has no dispersion, so it binds large fragments too weakly, to the slab and to each other. A star marks what is adsorbed. Energies are electronic, with no zero-point energy unless they say so. PET-MAD ran with D3 dispersion. The slab is Mo66, with its lowest 30 atoms held, in a cell of 1.11 nm² by 25 Å, with a dipole correction. Its k-mesh is 2×2 shifted for structures and 3×3 for energies, which are extrapolated from a Gaussian smearing of 0.2 eV. Each energy had a search for lower electronic states. rev-vdW-DF2's also tested for a magnet, and the other methods have spin only where it found one. In a bond or a structure the slab's atoms are marked (s) and the layer's (l), and z is from the slab's highest atom under the layer alone. Atoms count as bonded within 1.22 times the sum of their covalent radii plus 0.1 Å, and hollows of different stacking aren't told apart. Wavenumbers are with the slab held still, so by the reduced mass the stretch of a bond to one of its atoms is too low, by up to about half where that atom is much the lighter. The layer is held still too, so the stretch of a heavy atom's bond to one of its light atoms can be several times too low. The layer's copies are spectators, and whatever the equation names is added to them. Every structure has that same count, which stay whole on the slab but are arranged anew, and its energy is taken against the layer alone, as its own search arranged it, which needn't be the lowest way. What is added can squeeze the spectators into the rest of a small cell, which can cost more than on a wide face at this coverage. Only a metal atom that is added, bare or in a complex, may bond to spectators, and not if one of its ligands is their like. Any other bond to one counts as another species, and so as another step. Whether such a layer would form, or last at a process's temperature, isn't tested here. Each reactant and product is at its lowest found, in a cell of its own with the whole layer.", "the_layer_alone_in_rev-vdW-DF2": {"copies_by_their_bonds": {"N to 3 Mo": 6, "N to 4 Mo": 6, "N to 2 Mo": 2}}, "search": "The learned potential PET-MAD began 18 scans and 40 guesses with the bonds half made, tried tops in 112 further arrangements of the spectators, and refined the lowest. DFT tried 2 of its lowest paths, and a lower one may exist. Moves between sites, of the spectators too, are taken to be faster than the step.", "known_errors": ["Against 15 barriers of small molecules on Ru, Rh, Ir and NiAl, derived from measurements (three are those of functionals that match molecular beams, one of them RPBE), the mean absolute error was 0.41 eV (46% of the mean size) in rev-vdW-DF2, 0.50 (55%) in r²SCAN+rVV10, 0.35 (39%) in optB88-vdW and 0.16 (18%) in RPBE. On average rev-vdW-DF2 put the 7 from the gas 0.56 eV (77%) too low, the 5 splittings on the surface 0.29 eV (31%) too low and the 3 recombinations 0.28 eV (22%) too high. In rev-vdW-DF2, 29 differences between them of over 0.2 eV (0.87 on average) were 58% off, and 86% had the right sign. So rev-vdW-DF2 missed our pass mark (0.2 eV and 25%, with differences under 50% off and 85% right in sign). RPBE met it. Trends between faces are barely tested. No measured case had a halogen, a precursor or a large ligand, or was on Mo or a silicide.", "That check is of clean faces. Among spectators only two values were checked, water's binding among O on Ru and CO's barrier to burning among O on Rh (with 0.44 of a layer, against the measured 0.5), and the mean absolute error was 0.18 eV (20% of the mean size) in rev-vdW-DF2, 0.33 (37%) in r²SCAN+rVV10, 0.18 (21%) in optB88-vdW and 0.27 (30%) in RPBE. These are too few for a pass.", "A lower arrangement may exist. A fragment that is no step's reactant has seldom had such a start.", "Of 161 random states and tops on covered faces, a search twice as long from another seed found one lower by over 0.1 eV for 29 (18%), by 1.12 eV at most, and only a higher one for 25. It found one for 1 of the 2 that had none.", "In 14 random cases with no spin in the narrower cells, VASP's r²SCAN+rVV10 gave the saddles' heights over their two ends within 0.008 eV of this program's on average (1.0% of their mean size), and 0.04 eV at worst."], "outcome": "The top is a saddle that was converged on DFT's forces, with a negative curvature along its mode. DFT relaxations from its two sides gave the structures before and after it. Those could stop at 0.05 eV/Å, so either may be a shelf and no true minimum.", "top_above_the_reactants_eV": {"covered": {"rev-vdW-DF2": 0.64, "r²SCAN+rVV10": 0.58, "optB88-vdW": 0.68, "RPBE": 0.64, "range": "0.10 eV, 16% of their mean size (0.10 eV without RPBE)"}, "clean": {"rev-vdW-DF2": 0.6, "r²SCAN+rVV10": 0.65, "optB88-vdW": 0.66, "RPBE": 0.81}}, "top_above_the_free_molecule_eV": {"covered": {"rev-vdW-DF2": -0.47, "r²SCAN+rVV10": -0.66, "optB88-vdW": -0.48, "RPBE": 0.39, "range": "1.05 eV, 210% of their mean size (0.19 eV without RPBE)", "signs": "differ, but only by RPBE's"}, "clean": {"rev-vdW-DF2": -1.28, "r²SCAN+rVV10": -1.41, "optB88-vdW": -1.2, "RPBE": -0.33}}, "top_above_the_products_eV": {"covered": {"rev-vdW-DF2": 1.82, "r²SCAN+rVV10": 1.93, "optB88-vdW": 1.84, "RPBE": 1.79, "range": "0.14 eV, 8% of their mean size (0.11 eV without RPBE)"}, "clean": {"rev-vdW-DF2": 1.73, "r²SCAN+rVV10": 1.89, "optB88-vdW": 1.8, "RPBE": 1.84}}, "reaction_energy_eV": {"covered": {"rev-vdW-DF2": -1.17, "r²SCAN+rVV10": -1.35, "optB88-vdW": -1.15, "RPBE": -1.15, "range": "0.20 eV, 17% of their mean size (0.20 eV without RPBE)", "signs": "agree"}, "clean": {"rev-vdW-DF2": -1.14, "r²SCAN+rVV10": -1.24, "optB88-vdW": -1.15, "RPBE": -1.03}}, "rise_of_the_top_from_the_clean_face_eV": {"rev-vdW-DF2": 0.8, "r²SCAN+rVV10": 0.74, "optB88-vdW": 0.72, "RPBE": 0.71, "range": "0.09 eV, 12% of their mean size (0.08 eV without RPBE)", "signs": "agree"}, "rates": {"about": "By transition-state theory, at kT/h over the highest in free energy of the top and the two sides, with no tunnelling, diffusion or count of equivalent paths. Where two fragments meet, a constant is per site, and is to be multiplied by both coverages. The adsorbate's atoms vibrate harmonically on a rigid slab, with imaginary modes and those under 50 cm⁻¹ raised to that, which understates the entropy of what is loosely bound. They leave out the layer's own vibrations and the entropy of its arrangements.", "°C": [200, 300, 400], "forward": {"rev-vdW-DF2_zero_point_change_to_the_top_eV": -0.11, "rev-vdW-DF2_prefactor_over_the_top_at_300_°C_per_s": "5.5e+12", "log10_rate_constant_per_s": {"rev-vdW-DF2": [7.0, 8.1, 8.8], "r²SCAN+rVV10": [7.8, 8.7, 9.3], "optB88-vdW": [6.6, 7.7, 8.5], "RPBE": [7.1, 8.1, 8.8], "range": [1.2, 1.0, 0.8], "range_without_RPBE": [1.2, 1.0, 0.8]}}, "backward": {"rev-vdW-DF2_zero_point_change_to_the_top_eV": -0.03, "rev-vdW-DF2_prefactor_over_the_top_at_300_°C_per_s": "1.4e+13", "log10_rate_constant_per_s": {"rev-vdW-DF2": [-5.9, -2.5, -0.2], "r²SCAN+rVV10": [-7.1, -3.5, -1.0], "optB88-vdW": [-6.1, -2.7, -0.3], "RPBE": [-5.6, -2.3, 0.0], "range": [1.5, 1.2, 1.0], "range_without_RPBE": [1.2, 1.0, 0.8]}}, "from_the_gas": {"about": "Of an ideal gas that is trapped at every collision, and then either leaves or takes this step, on 15 sites a nm². It assumes a free way to where the path begins, which may be a ready hole in the layer, so the real chance may be orders of magnitude lower.", "collisions_per_site_and_s_at_10_Pa": [14000.0, 13000.0, 12000.0], "log10_chance_per_collision_if_the_way_in_is_free": {"rev-vdW-DF2": [0.0, -0.1, -0.2], "r²SCAN+rVV10": [0.0, 0.0, 0.0], "optB88-vdW": [0.0, 0.0, -0.2], "RPBE": [-7.4, -6.7, -6.2], "range": [7.4, 6.7, 6.2], "range_without_RPBE": [0.0, 0.1, 0.2]}}}, "in_rev-vdW-DF2": {"apart": {"N2H4*": "N to 1 Mo (×2)", "H*": "H to 2 Mo", "NH2NH*": "N to 2 Mo"}, "along_the_path": {"before": {"eV_against_the_top_on_the_structures_mesh": -0.53, "parting_N4–H6_Å": 1.03, "bonded": "N to 1 Mo"}, "top": {"eV_against_the_top_on_the_structures_mesh": 0.0, "parting_N4–H6_Å": 1.31, "bonded": "N to 2 Mo; H to 1 Mo"}, "after": {"eV_against_the_top_on_the_structures_mesh": -1.9, "parting_N4–H6_Å": 2.74, "bonded": "N to 2 Mo; H to 2 Mo"}}, "at_the_top": {"bonds_to_the_slab_Å": {"N4–Mo(s)": [2.3, 2.38], "H6–Mo(s)": [1.85]}, "own_bonds_Å": {"N1–H2": 1.03, "N1–H3": 1.02, "N1–N4": 1.45, "N4–H5": 1.03, "N4–H6": 1.31}, "bader_charge_e": -0.26, "bader_charges_e": {"N1": -0.65, "H2": 0.32, "H3": 0.34, "N4": -0.69, "H5": 0.37, "H6": 0.05}, "work_function_eV": {"the_layer_alone": 3.3, "with_it": 3.08}, "wavenumbers_cm-1": "1170i 116 132 244 273 320 405 740 878 1060 1138 1204 1388 1578 1600 3262 3355 3383", "to_the_nearest_spectators_Å": ["H3–H(l) 1.88", "H3–H(l) 2.05", "H3–H(l) 2.32"], "structure_Å": "N1 0.00 0.00 2.55; H2 -0.51 0.55 3.25; H3 0.41 0.69 1.91; N4 -0.96 -0.74 1.75; H5 -1.33 -1.48 2.36; H6 -2.00 0.06 1.74; Mo(s) -2.27 -0.01 -0.10; Mo(s) -0.20 -1.94 -0.05; H(l) 1.64 -0.10 0.73; H(l) -0.65 1.99 0.72; H(l) 2.15 2.19 1.60"}}, "doubts": ["The barrier to getting through the layer from the gas has no estimate here, and may be what limits this step."], "run_times": ["a search for a fragment's layers with the learned potential PET-MAD (114 atoms): 2,376 s on 16 vCPUs (AMD EPYC).", "anneals by molecular dynamics, and relaxations with a learned potential, and not DFT (94 atoms): 99 s on one shared H100.", "relaxations with a learned potential, and not DFT (94 atoms): 1 s on one shared H100.", "rev-vdW-DF2 relaxation of a slab in our DFT code, 4 runs (94 atoms): 85 to 235 s each on 16 vCPUs (AMD EPYC).", "rev-vdW-DF2 single point on a slab in our DFT code, with a search for lower electronic states, 3 runs (94 to 100 atoms): 27 to 588 s each on 16 vCPUs (AMD EPYC, Intel Xeon).", "a search for a fragment's poses with the learned potential PET-MAD (72 atoms): 180 s on 16 vCPUs (AMD EPYC).", "a search for a step's saddles with the learned potential PET-MAD, 2 runs (72 to 100 atoms): 1,062 to 2,030 s each on 16 vCPUs (AMD EPYC, Intel Xeon).", "a search for a fragment's poses among spectators with the learned potential PET-MAD (100 atoms): 389 s on 16 vCPUs (Intel Xeon).", "rev-vdW-DF2 search for a saddle and its ends in our DFT code, with the learned potential PET-MAD choosing the steps (100 atoms): 1,972 s on 16 vCPUs (Intel Xeon).", "r²SCAN+rVV10 single point on a slab in our DFT code, with a search for lower electronic states, 2 runs (94 to 100 atoms): 178 to 250 s each on 16 vCPUs (AMD EPYC).", "optB88-vdW single point on a slab in our DFT code, with a search for lower electronic states, 2 runs (94 to 100 atoms): 75 to 93 s each on 16 vCPUs (AMD EPYC, Intel Xeon).", "RPBE single point on a slab in our DFT code, with a search for lower electronic states, 2 runs (94 to 100 atoms): 44 to 61 s each on 16 vCPUs (AMD EPYC).", "rev-vdW-DF2 force constants of an adsorbate by finite differences in our DFT code (100 atoms): 605 s on 16 vCPUs (AMD EPYC)."]}